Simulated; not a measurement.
{"formula": "CsTlAg2F6", "space_group": "R3", "property": "Bader charges", "method": {"name": "r²SCAN, with Bader's analysis of the density", "program": "our DFT code", "known_error": "In our tests on over 100 crystals, our DFT code's and VASP's mean charges of an element differed by 0.01 e in the median, and by about 0.3 e at most, in perchlorates, where our DFT code's match a calculation with all the electrons."}, "notes": ["A Bader charge is not an oxidation state: in a salt it's usually smaller, and in an alloy it also counts how the atoms share the space.", "Our own script averages the atoms' charges, and gives any maximum of the density on a bond between two like atoms of a non-metal or metalloid to those atoms.", "The values leave out spin–orbit coupling.", "The remaining notes are on the crystal's structure and ground state.", "r²SCAN puts Cu's and Ag's filled d levels too high, so such a compound's gap is typically 1 to 2 eV too narrow, and can close."], "structure": {"cell": {"a": 6.202, "c": 16.76}, "sites": [["Cs", "3a", 0, 0, 0], ["Tl", "3a", 0, 0, 0.4668], ["Ag", "3a", 0, 0, 0.2646], ["Ag", "3a", 0, 0, 0.7895], ["F", "9b", 0.0336, 0.3563, 0.1974], ["F", "9b", 0.0339, 0.5634, 0.0457]], "relaxed_in": "r²SCAN", "starting_structure": "a calculated one from the Alexandria database"}, "values": {"mean_charges_e": {"Cs": 0.92, "Tl": 1.89, "Ag": 0.79, "F": -0.73}, "mean_basin_volumes_Å3": {"Cs": 34.6, "Tl": 15.8, "Ag": 20.4, "F": 15.5}}, "ground_state": {"method": "r²SCAN", "program": "our DFT code", "energy_above_hull_meV_per_atom": 60, "magnetic_order": "none"}, "run_times": {"this_property": ["Our DFT code, r²SCAN single point with Bader charges (10 atoms, 6×6×6 k-mesh): 29 s on 4 vCPUs (Intel Xeon)."]}}